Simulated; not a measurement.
{"formula": "Zr3NiAu2Zn3", "space_group": "P-62m", "property": "Mössbauer parameters", "of": {"nucleus": "197Au"}, "method": {"name": "r²SCAN", "program": "dft", "known_error": "Those of linear gold(I) were 11 to 38% too small, and those of square-planar gold(III) up to 1.9 mm/s off, most of all where the measured one is near zero."}, "notes": ["Spin–orbit coupling is left out, which can move the gradients at and beside Au. In our tests it moved some heavy elements' by next to nothing, and Bi's in Bi₂Se₃ by over half.", "The line was fitted to shifts from −1.47 to +2.45 mm/s, so one outside that range may be further off."], "caution": "The crystal's structure or ground state is in some doubt; see the notes after the results.", "values": {"sites": {"Au": {"isomer_shift_mm_per_s": null, "quadrupole_splitting_mm_per_s": 2.57, "Vzz_1e21_V_per_m2": 24.2, "asymmetry": 0, "Vzz_axis": "along c"}}}, "structure": {"cell": {"a": 7.064, "c": 3.611}, "sites": [["Zr", "3f", 0.3852, 0, 0], ["Ni", "1a", 0, 0, 0], ["Au", "2d", "1/3", "2/3", 0.5], ["Zn", "3g", 0.754, 0, 0.5]], "relaxed_in": "r²SCAN", "starting_structure": "a calculated one from the Open Quantum Materials Database"}, "ground_state": {"method": "r²SCAN", "program": "dft", "energy_above_hull_meV_per_atom": 32, "magnetic_order": "none"}, "notes_on_the_results": {"notes": ["The parameters are for atoms at rest. Velocities are for the γ ray of 77.3 keV. The splitting has the sign of eQVzz, for the ground level's tabulated quadrupole moment Q of +547 mb (Stone, IAEA, INDC(NDS)-0833, 2021).", "At Au the isomer shift comes out as +6.58 mm/s.", "By Löwdin's projections in the DFT code, Au's d orbitals hold 9.50 electrons, and dxy + dx²−y² − (dxz + dyz)/2 − dz² is +0.02, with z along the axis of Vzz. These counts move charge from anions to cations, so they compare only between sites with like neighbours, and to about 0.03 electron. A positive imbalance makes Vzz more positive, but uneven p orbitals, which aren't counted, often outweigh it.", "The isomer shift is against a source in Pt, from the density at the nucleus by a straight line that is fitted to the measured shifts of 12 sites. It misses those by nearly a fifth of their range, so the shift isn't given as a value.", "The remaining notes are on the crystal's structure and ground state.", "Started from a learned potential's guess instead, DFT relaxes the crystal into another form, with space group P-62m and 17.32 Å³ per atom, which is 10 meV per atom lower, and which the energy above the hull doesn't count."]}, "run_times": {"this_property": ["r²SCAN single point with electric field gradients (9 atoms, 3,312 k-points): 2.5 min on 4 vCPUs (Intel Xeon).", "r²SCAN single point with electric field gradients on a coarser k-mesh as a check (9 atoms, 1,458 k-points): 1.9 min on 4 vCPUs (Intel Xeon).", "r²SCAN single point (9 atoms, 686 k-points): 35 s on 4 vCPUs (AMD EPYC).", "Together these used 20 vCPU-minutes."]}}